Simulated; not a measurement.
{"formula": "ZnIn2O4", "space_group": "Fd-3m", "property": "point defect", "of": {"defect": "Zn on In's site"}, "method": {"name": "HSE06 supercell at one k-point, with the atoms held where r²SCAN left them after a search in PBEsol, and corrected for its size", "program": "VASP 6.6.1, with our DFT code for the band gap and the permittivities, and pydefect 0.10.1 for the correction", "known_error": "This sort of defect wasn't checked systematically, but donors' levels deeper than 0.1 eV were 0.3 eV from measured ones on average, and anion vacancies' 0.5 eV; it binds localised holes less deeply than our study in r²SCAN, by up to 2 eV in the widest gaps."}, "notes": ["Charges from +1 to −1 were calculated, in a supercell of 84 atoms whose images lie 10.9 Å apart. There, at one mean-value k-point, away from Γ, VASP relaxed eight defect structures with PBEsol, and then, with r²SCAN, the best at each charge that the defect held. A relaxation stops, often at its first step in the second functional, once it is predicted to gain under 4 meV more in the first or 8 meV in the second, and that gain is counted. One that runs out of steps may have up to 50 meV left. The size correction (after Kumagai and Oba) uses a static permittivity of 10.5.", "Each charge's spin was chosen at a k-point that splits degenerate levels, and in PBEsol unless another came close there, so a higher one may be the true one. Only the nearest neighbours are listed, so longer bonds may be left out.", "The remaining notes are on the crystal's structure and ground state.", "The gap of an oxide of Zn, Cd, In or tetravalent Sn in r²SCAN is often half the real one."], "caution": "Some of these results are doubtful; see the notes after them.", "values": {"host_band_gap_eV": 2.95, "stable_charges": [1, 0, -1], "transition_levels": [{"charges": "+1/0", "above_valence_band_eV": 0.31, "below_conduction_band_eV": 2.64}, {"charges": "0/-1", "above_valence_band_eV": 0.75, "below_conduction_band_eV": 2.2}]}, "structure": {"origin_choice": 2, "cell": {"a": 8.925}, "sites": [["Zn", "8a", 0.125, 0.125, 0.125], ["In", "16d", 0.5, 0.5, 0.5], ["O", "32e", 0.256, 0.256, 0.256]], "relaxed_in": "r²SCAN", "starting_structure": "a calculated one from the Materials Project"}, "ground_state": {"method": "r²SCAN", "program": "our DFT code", "energy_above_hull_meV_per_atom": 33, "magnetic_order": "none"}, "notes_on_the_results": {"notes": ["VASP then ran HSE06 on four of the defect's structures and on the perfect cell, with the atoms held. Those are the states that were stable in r²SCAN or might become so, and the hybrid hasn't tested any other charge. The valence-band top is the perfect cell's highest level, moved by r²SCAN's step from its k-point to the true top, and the gap of 3.0 eV is HSE06's by our DFT code.", "As the Fermi level rises through the gap, the defect's charge goes from +1 to 0, then −1. (+1/0) lies 0.31 eV above the valence-band top and 2.64 eV below the conduction-band bottom. (0/−1) lies 0.75 eV above the valence-band top and 2.20 eV below the conduction-band bottom.", "Counting from the valence-band top, the study from r²SCAN's energies, in the same gap, has (+1/0) unsettled at 0.76 eV; (0/−1) at 1.29 eV. That study's energy at a charge of 0 isn't plain r²SCAN's, whose self-interaction tends to spread a carrier. The trapped hole's energy is taken from its orbital, as calculated in the same structure without that carrier.", "At a charge of −1, it has 6 O at 2.14 Å, where In had 6 O at 2.18 Å. At a charge of 0, with one unpaired electron and 87% of the atoms' spin on four O and one Zn, it has 6 O at 2.03 to 2.16 Å, where In had 6 O at 2.18 Å. At a charge of +1, with two unpaired electrons and 82% of the atoms' spin on six O and one Zn, it has 6 O at 2.07 Å, where In had 6 O at 2.18 Å.", "With self-interaction taken out, the study in r²SCAN traps a hole 1.29 eV from the valence-band top, at a charge of 0. Methods can differ by half an eV or more on such a carrier, even on one structure.", "HSE06 often makes so wide a gap too narrow, by a few tenths of an eV or, in the widest, by over 2 eV, so levels may lie further from one edge or both than is given, and one just inside the true gap may be missed.", "The remaining notes are on the crystal's structure and ground state.", "Learned potentials relaxed some other structures of this formula and put them higher, and DFT didn't calculate them, so one may still be lower."]}, "run_times": {"this_property": ["Our DFT code, r²SCAN single point (14 atoms, 4×4×4 k-mesh): 4 s on 4 vCPUs (Intel Xeon 6975P-C).", "Our DFT code, HSE06 single point (14 atoms, 4×4×4 k-mesh): 18 s on 16 vCPUs (Intel Xeon).", "Our DFT code, r²SCAN single point with band energies (14 atoms, 5×5×5 k-mesh, bands at 4 k-points): 6 s on 4 vCPUs (Intel Xeon 6975P-C).", "Our DFT code, r²SCAN DFPT Γ-point phonons, permittivity and Born charges with their ground state (14 atoms, 5×5×5 k-mesh, further k-points of its own for the field's response): 2.7 min on 4 vCPUs (AMD EPYC).", "pydefect, finite-size charge corrections, 16 runs: 2 to 3 s each on 4 vCPUs, summing to 40 s.", "Its runs, timed or not, include those on the perfect crystal, and the semilocal search for the defect's structures."]}}